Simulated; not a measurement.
{"formula": "FeIr2", "space_group": "C2/m", "property": "orbital make-up of the electronic states", "method": {"name": "r²SCAN, with Löwdin's projections of the states", "program": "our DFT code", "known_error": "In our tests on 61 crystals, our DFT code and VASP agreed within 0.05 eV on a centre and 1 point on a share nine times in ten, but another choice of orbitals often changes a share by 10 to 60% of itself, and typically moves a centre by 0.1 eV, or by 0.3 for an early metal's d and 0.7 for a metal's p."}, "notes": ["Our DFT code projects the states on free atoms' orbitals, made orthogonal by Löwdin's method, and our own script averages over energy, so counts and shares are approximate.", "A shell's centre is the mean energy of the middle 80% of its filled states, over all its element's atoms, and its marks are the means around their 10% and 90% points. Its count includes its share of the bonds, so a formally empty shell has one too.", "Energies are from the Fermi level, and states are counted down to −12 eV. A shell may have gaps between its marks, so its centre is a mean and needn't be a level. Weight in a distant band can pull a mark far out, and the centre too.", "Densities of states are of both spins, and are converged to about 5%, except beside narrow peaks and in dips. Those at the Fermi level are averaged over about 0.1 eV, so beside a steep edge they take in its tail.", "The rest of the states lies in shells that aren't named, such as most elements' outer s, or in no orbital, as between the atoms. Most metals' empty p shells aren't projected on, so their neighbours' counts and shares take in part of that weight.", "These states are calculated without spin–orbit coupling, which would split Ir 5d.", "The remaining notes are on the crystal's structure and ground state.", "r²SCAN puts the magnetic metals Cr, Fe and Co too low in energy beside many of their compounds, so one that has been made can seem unstable, most of all where that element is among its competing phases.", "r²SCAN can give a metal moments that are too large, or that the real one lacks, and can choose the wrong order."], "values": {"filled_shells": {"Fe 3d": {"electrons_per_atom": 6.5, "centre_eV": -3.47, "lower_mark_eV": -5.7, "upper_mark_eV": -1.0}, "Ir 5d": {"electrons_per_atom": 7.9, "centre_eV": -3.66, "lower_mark_eV": -6.5, "upper_mark_eV": -0.8}}, "states_at_the_fermi_level_per_eV_per_atom": 0.79, "mean_states_per_eV_per_atom_in_ranges_from_the_fermi_level": {"−1.5 to 0 eV": 0.96, "−0.3 to 0 eV": 0.92, "0 to 0.3 eV": 0.68, "0 to 1.5 eV": 1.07}, "shares_at_the_fermi_level_percent": {"Ir 5d": 67, "Fe 3d": 25, "the rest": 8}, "states_at_the_fermi_level_per_eV_per_atom_of_its_element": {"Fe 3d": 0.59, "Ir 5d": 0.79}}, "structure": {"cell": {"a": 8.562, "b": 3.795, "c": 5.35, "beta": 110.37}, "sites": [["Fe", "4i", 0.1642, 0, 0.082], ["Ir", "4i", 0.1698, 0, 0.5889], ["Ir", "4i", 0.4946, 0, 0.2444]], "relaxed_in": "r²SCAN", "starting_structure": "a calculated one from the Alexandria database"}, "ground_state": {"method": "r²SCAN", "program": "our DFT code", "energy_above_hull_meV_per_atom": 65, "magnetic_order": "antiferromagnetic"}, "notes_on_the_results": {"notes": ["Within 1.5 eV of the Fermi level the density of states, per eV and atom and averaged over about 0.1 eV, is highest (1.69) at +1.35 eV. Within 1.5 eV of the Fermi level it is lowest (0.65) at +0.20 eV.", "The remaining notes are on the crystal's structure and ground state.", "Another structure of this formula, one from Alexandria in space group C2/m too but with its atoms arranged differently, lies 15 meV per atom below the crystal."]}, "run_times": {"this_property": ["Our DFT code, r²SCAN single point with density of states (12 atoms, 10×10×10 k-mesh, 19×19×19 k-mesh for the density of states, spin-polarised): 3.8 min on 16 vCPUs (AMD EPYC)."]}}